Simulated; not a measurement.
{"series": "Ions by the loss of Cl from ReOₙCl2, in the gas", "what_changes": "the number of O ligands, n", "about": "These values are gathered from the members' own records, and the series may have further members that aren't given here. A pair of members is compared in the methods that have both. The methods disagree on it if two put it in opposite orders, each by more than any stated margin, and it's otherwise too close to tell if one is within that margin. Signs are counted likewise. A percentage is null where the mean size is within the margin. Agreement between methods doesn't show that they're right.", "quantities": [{"quantity": "the threshold at 0 K of dissociative attachment, with the electron on what is lost, in eV", "methods_and_checks": ["A threshold is the least energy that an electron has to bring for the parts at rest, with no barrier or resonance calculated, and a negative one means that the step gives out energy. Single points in PySCF, in a triple-zeta basis with diffuse functions (quadruple zeta for CCSD(T)), on ωB97X-D3(BJ) structures, with a shared spin–orbit shift and, unless the value is vertical, zero-point energy. A member may never have been made. Each ion has the lowest form that any start reached. Other isomers weren't searched for, and may lie lower. Thresholds of attachment aren't checked against measurements."], "members": [{"member": "e⁻ + ReCl2 → ReCl + Cl⁻", "note": "The methods disagree on the spin of ReCl: in CCSD(T) the septet, at the anion's structure, is 0.11 eV below the relaxed quintet that is given, in electronic energy. The methods disagree on the spin of ReCl: the septet is lower in PBE0-D3(BJ) and r²SCAN-D4, by up to 0.31 eV. The relaxed ReCl is taken as the quintet in every method.", "ωB97M-V": 0.67, "PBE0-D3(BJ)": 1.1, "r²SCAN-D4": 1.2, "B2GP-PLYP-D3(BJ)": 0.89, "CCSD(T)": 0.89}, {"member": "e⁻ + ReOCl2 → ReOCl + Cl⁻", "ωB97M-V": 0.72, "PBE0-D3(BJ)": 0.81, "r²SCAN-D4": 0.85, "B2GP-PLYP-D3(BJ)": 0.88, "CCSD(T)": 0.73}, {"member": "e⁻ + ReO2Cl2 → ReO2Cl + Cl⁻", "ωB97M-V": -0.44, "PBE0-D3(BJ)": -0.17, "r²SCAN-D4": -0.09, "B2GP-PLYP-D3(BJ)": -0.28, "CCSD(T)": -0.44}], "agreement": {"margin": 0.05, "all methods": {"on_each_member's_sign": {"agree": 3, "disagree": 0}, "on_each_pair's_order": {"agree": 2, "disagree": 0, "too_close_to_tell": 1}}, "PBE0-D3(BJ) against ωB97M-V": {"on_each_member's_sign": {"agree": 3, "disagree": 0}, "on_each_pair's_order": {"agree": 2, "disagree": 0, "too_close_to_tell": 1}, "mean_difference": 0.263, "mean_absolute_difference_as_percent_of_the_mean_size": 43.2, "mean_absolute_difference_in_changes_between_members_as_percent_of_their_mean_size": 29.3}, "r²SCAN-D4 against ωB97M-V": {"on_each_member's_sign": {"agree": 3, "disagree": 0}, "on_each_pair's_order": {"agree": 2, "disagree": 0, "too_close_to_tell": 1}, "mean_difference": 0.337, "mean_absolute_difference_as_percent_of_the_mean_size": 55.2, "mean_absolute_difference_in_changes_between_members_as_percent_of_their_mean_size": 34.5}, "B2GP-PLYP-D3(BJ) against ωB97M-V": {"on_each_member's_sign": {"agree": 3, "disagree": 0}, "on_each_pair's_order": {"agree": 2, "disagree": 0, "too_close_to_tell": 1}, "mean_difference": 0.18, "mean_absolute_difference_as_percent_of_the_mean_size": 29.5, "mean_absolute_difference_in_changes_between_members_as_percent_of_their_mean_size": 5.2}, "CCSD(T) against ωB97M-V": {"on_each_member's_sign": {"agree": 3, "disagree": 0}, "on_each_pair's_order": {"agree": 2, "disagree": 0, "too_close_to_tell": 1}, "mean_difference": 0.0767, "mean_absolute_difference_as_percent_of_the_mean_size": 12.6, "mean_absolute_difference_in_changes_between_members_as_percent_of_their_mean_size": 19.0}}}, {"quantity": "the threshold at 0 K of dissociative ionisation, in eV", "methods_and_checks": ["A threshold is the least energy that an electron has to bring for the parts at rest, with no barrier or resonance calculated, and a negative one means that the step gives out energy. Single points in PySCF, in a triple-zeta basis with diffuse functions (quadruple zeta for CCSD(T)), on ωB97X-D3(BJ) structures, with a shared spin–orbit shift and, unless the value is vertical, zero-point energy. A member may never have been made. Each ion has the lowest form that any start reached. Other isomers weren't searched for, and may lie lower. The check that follows covers only the members that are marked as within it. On 16 measured thresholds of dissociative ionisation (of halomethanes, three hydrides and three carbonyls), ωB97M-V is off by a mean of 0.25 eV (2.1%), which passes the limit of 3% that was set beforehand, as do its trends."], "members": [{"member": "e⁻ + ReCl2 → ReCl⁺ + Cl + 2 e⁻", "ωB97M-V": 12.39, "PBE0-D3(BJ)": 12.38, "r²SCAN-D4": 12.43, "B2GP-PLYP-D3(BJ)": 12.35, "CCSD(T)": 12.34}, {"member": "e⁻ + ReOCl2 → ReOCl⁺ + Cl + 2 e⁻", "ωB97M-V": 13.4, "PBE0-D3(BJ)": 13.23, "r²SCAN-D4": 13.27, "B2GP-PLYP-D3(BJ)": 13.44, "CCSD(T)": 13.22}, {"member": "e⁻ + ReO2Cl2 → ReO2Cl⁺ + Cl + 2 e⁻", "ωB97M-V": 13.07, "PBE0-D3(BJ)": 13.05, "r²SCAN-D4": 13.02, "B2GP-PLYP-D3(BJ)": 12.95, "CCSD(T)": 12.88}], "agreement": {"margin": 0.05, "all methods": {"on_each_member's_sign": {"agree": 3, "disagree": 0}, "on_each_pair's_order": {"agree": 3, "disagree": 0}}, "PBE0-D3(BJ) against ωB97M-V": {"on_each_member's_sign": {"agree": 3, "disagree": 0}, "on_each_pair's_order": {"agree": 3, "disagree": 0}, "mean_difference": -0.0667, "mean_absolute_difference_as_percent_of_the_mean_size": 0.5, "mean_absolute_difference_in_changes_between_members_as_percent_of_their_mean_size": 15.8}, "r²SCAN-D4 against ωB97M-V": {"on_each_member's_sign": {"agree": 3, "disagree": 0}, "on_each_pair's_order": {"agree": 3, "disagree": 0}, "mean_difference": -0.0467, "mean_absolute_difference_as_percent_of_the_mean_size": 0.6, "mean_absolute_difference_in_changes_between_members_as_percent_of_their_mean_size": 16.8}, "B2GP-PLYP-D3(BJ) against ωB97M-V": {"on_each_member's_sign": {"agree": 3, "disagree": 0}, "on_each_pair's_order": {"agree": 3, "disagree": 0}, "mean_difference": -0.04, "mean_absolute_difference_as_percent_of_the_mean_size": 0.5, "mean_absolute_difference_in_changes_between_members_as_percent_of_their_mean_size": 15.8}, "CCSD(T) against ωB97M-V": {"on_each_member's_sign": {"agree": 3, "disagree": 0}, "on_each_pair's_order": {"agree": 3, "disagree": 0}, "mean_difference": -0.14, "mean_absolute_difference_as_percent_of_the_mean_size": 1.1, "mean_absolute_difference_in_changes_between_members_as_percent_of_their_mean_size": 13.9}}}, {"quantity": "the threshold at 0 K of dissociative attachment, with the electron on what remains, in eV", "methods_and_checks": ["A threshold is the least energy that an electron has to bring for the parts at rest, with no barrier or resonance calculated, and a negative one means that the step gives out energy. Single points in PySCF, in a triple-zeta basis with diffuse functions (quadruple zeta for CCSD(T)), on ωB97X-D3(BJ) structures, with a shared spin–orbit shift and, unless the value is vertical, zero-point energy. A member may never have been made. Each ion has the lowest form that any start reached. Other isomers weren't searched for, and may lie lower. Thresholds of attachment aren't checked against measurements."], "members": [{"member": "e⁻ + ReCl2 → ReCl⁻ + Cl", "ωB97M-V": 2.7, "PBE0-D3(BJ)": 3.07, "r²SCAN-D4": 3.18, "B2GP-PLYP-D3(BJ)": 2.84, "CCSD(T)": 2.7}, {"member": "e⁻ + ReOCl2 → ReOCl⁻ + Cl", "ωB97M-V": 2.17, "PBE0-D3(BJ)": 2.34, "r²SCAN-D4": 2.49, "B2GP-PLYP-D3(BJ)": 2.25, "CCSD(T)": 2.04}, {"member": "e⁻ + ReO2Cl2 → ReO2Cl⁻ + Cl", "ωB97M-V": 0.61, "PBE0-D3(BJ)": 0.9, "r²SCAN-D4": 1.11, "B2GP-PLYP-D3(BJ)": 0.93, "CCSD(T)": 0.69}], "agreement": {"margin": 0.05, "all methods": {"on_each_member's_sign": {"agree": 3, "disagree": 0}, "on_each_pair's_order": {"agree": 3, "disagree": 0}}, "PBE0-D3(BJ) against ωB97M-V": {"on_each_member's_sign": {"agree": 3, "disagree": 0}, "on_each_pair's_order": {"agree": 3, "disagree": 0}, "mean_difference": 0.277, "mean_absolute_difference_as_percent_of_the_mean_size": 15.1, "mean_absolute_difference_in_changes_between_members_as_percent_of_their_mean_size": 9.6}, "r²SCAN-D4 against ωB97M-V": {"on_each_member's_sign": {"agree": 3, "disagree": 0}, "on_each_pair's_order": {"agree": 3, "disagree": 0}, "mean_difference": 0.433, "mean_absolute_difference_as_percent_of_the_mean_size": 23.7, "mean_absolute_difference_in_changes_between_members_as_percent_of_their_mean_size": 8.6}, "B2GP-PLYP-D3(BJ) against ωB97M-V": {"on_each_member's_sign": {"agree": 3, "disagree": 0}, "on_each_pair's_order": {"agree": 3, "disagree": 0}, "mean_difference": 0.18, "mean_absolute_difference_as_percent_of_the_mean_size": 9.9, "mean_absolute_difference_in_changes_between_members_as_percent_of_their_mean_size": 11.5}, "CCSD(T) against ωB97M-V": {"on_each_member's_sign": {"agree": 3, "disagree": 0}, "on_each_pair's_order": {"agree": 3, "disagree": 0}, "mean_difference": -0.0167, "mean_absolute_difference_as_percent_of_the_mean_size": 3.8, "mean_absolute_difference_in_changes_between_members_as_percent_of_their_mean_size": 10.0}}}]}